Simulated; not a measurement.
{"formula": "Cr2UTcO8", "space_group": "Cmmm", "property": "magnetic ground state among collinear orders", "method": {"name": "r²SCAN+U (U = 1 eV on Cr and 1 eV on uranium)", "program": "dft", "known_error": "On oxides and halides with a U in our tests, it told rightly whether a magnet has a net moment or is an antiferromagnet in 158 of 184, missed measured ordered moments by 0.3 μB on average, and gave an order to 10 of 11 that really have none."}, "notes": ["The moments are spins alone, and a site's is that within a sphere whose radius is about 0.4 of its atom's shortest bond. That holds only a third to three quarters of a 4d or 5d ion's spin.", "A label such as O2 counts that element's sites, in the structure's order.", "The values with spin–orbit coupling rest on a further run, with no atom moved and the spins started along c. All the others leave it out."], "caution": "Some of these results are doubtful; see the notes after them.", "structure": {"cell": {"a": 6.515, "b": 6.729, "c": 6.127}, "sites": [["Cr", "4k", 0, 0, 0.2605], ["U", "2b", 0.5, 0, 0], ["Tc", "2c", 0.5, 0, 0.5], ["O", "4g", 0.1876, 0, 0], ["O", "4h", 0.2037, 0, 0.5], ["O", "8n", 0, 0.2916, 0.261]], "relaxed_in": "r²SCAN+U (U = 1 eV on Cr and 1 eV on uranium)", "starting_structure": "a calculated one from the Alexandria database"}, "values": {"magnetic_order": "antiferromagnetic", "kind_of_order_is_decided_in_this_method": true, "net_moment_μB_per_formula_unit": 0.0, "site_moments_μB": {"Cr": [2.41, -2.41], "U": [0.05, -0.05], "Tc": [0.65, -0.65], "O2": [0.04, -0.04], "O3": [0.04, -0.04]}, "with_spin_orbit": {"sizes_of_spin_moments_μB": {"Cr": 2.41, "Tc": 0.65}}, "without_it_on_the_same_k_points": {"sizes_of_spin_moments_μB": {"Cr": 2.41, "Tc": 0.65}}, "list_of_orders": [{"order": "the ground state's order (spins opposed in none of the Cr–Cr pairs at 2.95 Å, none at 3.18 Å, none of the Cr–Tc pairs at 3.58 Å, all at 3.68 Å and all of the Cr–Cr pairs at 4.69 Å)", "energy_meV_per_magnetic_atom": -36}, {"order": "spins opposed in none of the Cr–Cr pairs at 2.95 Å, all at 3.18 Å, none of the Cr–Tc pairs at 3.58 Å, all at 3.68 Å and all of the Cr–Cr pairs at 4.69 Å", "energy_meV_per_magnetic_atom": -33}, {"order": "spins opposed in none of the Cr–Cr pairs at 2.95 Å, none at 3.18 Å, half of the Cr–Tc pairs at 3.58 Å, half at 3.68 Å and half of the Cr–Cr pairs at 4.69 Å", "energy_meV_per_magnetic_atom": -6.0}, {"order": "spins opposed in all of the Cr–Cr pairs at 2.95 Å, none at 3.18 Å, half of the Cr–Tc pairs at 3.58 Å, half at 3.68 Å and half of the Cr–Cr pairs at 4.69 Å", "energy_meV_per_magnetic_atom": -5.9}, {"order": "parallel spins", "energy_meV_per_magnetic_atom": 0}, {"order": "Cr opposed to Tc (spins opposed in none of the Cr–Cr pairs at 2.95 Å, none at 3.18 Å, all of the Cr–Tc pairs at 3.58 Å, all at 3.68 Å and none of the Cr–Cr pairs at 4.69 Å) (0.5 μB on Tc)", "energy_meV_per_magnetic_atom": 9.7}]}, "ground_state": {"method": "r²SCAN+U", "program": "dft", "energy_above_hull_meV_per_atom": 68}, "notes_on_the_results": {"notes": ["By their coarse meshes of k-points, the list's energies can be several meV off.", "Spins are parallel out to 3.57 Å, and opposed in all of the Cr–Tc pairs at 3.67 Å and in all of the Cr–Cr pairs at 4.68 Å. The spins form alternating (010) layers, 3.4 Å apart.", "This is the lowest state found from 17 collinear starts. The list's distances and energies, per Cr or Tc atom, are from rougher runs with fewer k-points, on the structure relaxed from parallel spins. With the two compared states relaxed and with the full k-points, this state lies 37 meV per Cr or Tc atom below parallel spins. The list leaves out further states, from −5.2 up.", "The electrons with a U may settle in several states, and this is the lowest that a search found in this cell. A run that starts from free atoms' orbitals, with high parallel spins, ends instead in a metal. That lies 3 meV per atom above the lowest state that a search of the orbitals finds, with both on a starting guess that a learned potential had relaxed and DFT hadn't.", "The crystal has moments on Tc, which has no U, and in our tests on such compounds so narrow a gap in r²SCAN+U was typically a seventh of HSE06's."]}}